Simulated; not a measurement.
{"reaction": "[Mn(C₃H₄N₂)(H₂O)₅]²⁺ + C₃H₄N₂ ⇌ [Mn(C₃H₄N₂)₂(H₂O)₄]²⁺ + H₂O", "what": "Binding of C₃H₄N₂, to give Mn(II) with 2 × imidazole, at a net charge of +2", "ligand": {"name": "imidazole", "as_a_neutral_molecule": "C₃H₄N₂", "SMILES_without_its_movable_protons,_and_with_its_donors_numbered": "c1c[n-:1]c[n:2]1"}, "about": "An equilibrium in water at 25 °C and infinite dilution, of the sort that decides what wet etches, cleans and polishes dissolve and keep in solution. A complex here has one central atom, and is given in its lowest form found, with whatever number of bound waters that has. Ions and ligands are crossed to fill series, so many of these species would really precipitate, polymerise or react further, or form too slowly to be seen, and none of that is considered.", "series": ["Binding of C₃H₄N₂, to give M(II) with 2 × imidazole, at a net charge of +2", "Binding of L, with a charge of 0, to give Mn(II) with 2 × L, at a net charge of +2", "Binding of C₃H₄N₂, to give Mn(II) with n × imidazole, at a net charge of +2"], "method": {"solvent": "There are two models of the water, both inside a continuum. The fuller one gives each solute 12 explicit outer waters, beyond any that are bound to its centre. The other has no outer waters. The continuum has no hydrogen bonds, and hydrates small or highly charged ions too weakly, so without outer waters a reaction that neutralises charge is often too favourable by many powers of ten.", "structures": "The learned potential OrbMol-v2, with a cheap continuum and corrections from DFT, searched the number of bound waters, the donors, the protons' places, the shape and the conformation. The lowest forms were then relaxed in B3LYP-D4 by PySCF, in C-PCM water with SMD's radii, with def2-SVP on H to F, def2-TZVP on heavier atoms (less the main groups' f functions), and diffuse functions on N, chalcogens and halogens. They were ranked by their free energy in ωB97M-V, the main method, less 8 kJ/mol for each bound water, which is our estimate of its gain from outer waters. The lowest was given outer waters, as were any close second and any likely form with one or two more bound waters, which may last only among outer ones. The lowest of those was then taken, by that method and the potential's vibrations, or by DFT's own where those were in doubt. It's used in every method. The model with no outer waters uses the form from which that cluster was begun, which needn't be its own lowest. Except under its clusters, a species is described below as it is with no outer waters.", "outer_waters": "The learned potential searched about 250 arrangements of the outer waters on that form, and B3LYP-D4 relaxed the whole of the likeliest cluster in which the solute keeps its protons and ligands. Its vibrations are from one-sided differences of DFT's forces, less the potential's estimate of their anharmonic error. A solute X has the chemical potential of X(H₂O)₁₂, less that of (H₂O)₁₂ at a twelfth of the liquid's concentration. One minimum so stands for the liquid's many arrangements. Bound waters may come off as it relaxes, which leaves more than 12 outer ones, and those further ones are subtracted at water's own chemical potential. The solute's conformation isn't searched again among the waters, so it may keep an inner hydrogen bond that they would really open. A free ligand, or an ion with only water's ligands, usually has the mean of two or three independent searches. Any CCSD(T) value with outer waters is ωB97M-V's, plus what CCSD(T) changes in the reaction without them, in which each proton is for this counted as H₃O⁺ less H₂O. There is none if a species has another form among the waters.", "free_energies": "All methods share the terms for nuclear motion: a rigid rotor with B3LYP-D4's unscaled harmonic vibrations, from differences of its forces, with Grimme's free-rotor entropy for modes under about 100 cm⁻¹. Small imaginary wavenumbers, which waters' nearly free turns often give, count as real. The terms include the spin's multiplicity and the symmetry number, which for a complex and its clusters is that of its donors on the nearest ideal polyhedron, halved if it's chiral and its ligand isn't. A linear complex has the whole molecule's, if that is larger. Other forms, conformers and orbital degeneracy aren't counted. Solutes are at 1 mol/L, and water is the pure liquid.", "energies": "Final energies are single points by PySCF, in the def2-TZVPD basis with density fitting, in SMD's continuum of water at 25 °C, with SMD18's radii for Br and I and at least 2 Å for each metal. Elements past Kr have def2's scalar-relativistic core potentials, and there is no other relativity, no spin–orbit coupling and no counterpoise correction. The second continuum is C-PCM, with 1.2 times the van der Waals radii (1.32 Å for H, and at least 2.4 Å for metals) and no surface tensions. The values in a vacuum are on the same structures. There most ions with two or more negative charges don't bind their last electrons, which only the basis holds in. Open shells are unrestricted. Several fillings of the centre's open shell were tried where its levels lie close.", "water": "With outer waters, a water molecule's chemical potential is the step from (H₂O)₁₂ to (H₂O)₁₃, by the means of about 16 searches of each. Without them, it's that of one molecule in the continuum, at 55.34 mol/L.", "properties": "Charges, spins and Wiberg's bond orders are of ωB97M-V's orbitals in SMD, in intrinsic atomic orbitals that are built on the free atoms' Hartree–Fock orbitals. The frontier levels are that calculation's too, where the lowest empty one is often a diffuse state, and the dipole is about the centre of mass.", "tests": "Of 464 species that were searched again with twice the starts, 13 came out over 14 kJ/mol lower with outer waters, which is 2.5 powers of ten in a constant, and 13 as much higher. The largest fall was 25 kJ/mol. Of 925 searches of outer waters on ions that had several, 1 ended over 25 kJ/mol above their middle one, or the lower of two. Such a stray is left out, but wouldn't be noticed in a complex with a ligand, which nearly always has only one. In 189 reactions with no outer waters, ωB97M-V/def2-QZVPPD was 2.9 kJ/mol from the main method on average (4.2% of their free energies' mean size). In 189 reactions with no outer waters, ωB97M-V by Psi4 was 0.9 kJ/mol from the main method on average (1.3% of their free energies' mean size).", "runs": "The runs below include those on rival forms, whose warnings needn't apply to the forms that are used."}, "results": [{"model": "with 12 outer waters", "equation": "[Mn(C₃H₄N₂)(H₂O)₅]²⁺ + C₃H₄N₂ ⇌ [Mn(C₃H₄N₂)₂(H₂O)₄]²⁺ + H₂O", "known_error": "Against 553 binding constants that were measured, or follow from measured constants, ωB97M-V's values with 12 outer waters were 2.5 powers of ten off on average (50% of their mean size), with a mean error of +1.8. The other methods' average misses were: PBE0-D3(BJ) 3.3, r²SCAN-D4 2.9, CCSD(T) 2.5 (on 131). Between like-charged cases that differ only in the ion or the ligand, the 2741 changes were off by 67% of their measured mean size, and 92% of the 1754 of a power of ten or more had the right sign. Within one oxidation state, the 2708 changes were off by 67% of their measured mean size, and 92% of the 1736 of a power of ten or more had the right sign. The check of ωB97M-V, whose marks were 2 powers of ten, 50% and 85%, was missed. For the 270 with a ligand that we class, like this one, as binding by one donor, the mean error was +0.3, with a standard deviation of 1.9. For the 78 with this case's charges, the mean error was +2.4, with a standard deviation of 1.8. For the 22 with this ion, the mean error was +1.9, with a standard deviation of 3.3. For the 24 with this ligand, the mean error was +1.0, with a standard deviation of 1.2.", "scatter": "Independent searches of one solute's outer waters scatter by about 6 kJ/mol, which here is a standard deviation of about 1.5 in the value.", "log₁₀ K of binding": {"ωB97M-V": 3.0, "PBE0-D3(BJ)": 2.7, "r²SCAN-D4": 2.7}, "agreement": "The 3 methods agree in sign, and span 0.3, or 10% of ωB97M-V's value. They share the structures and the model of the water, whose errors aren't in that spread."}, {"model": "with no outer waters", "equation": "[Mn(C₃H₄N₂)(H₂O)₅]²⁺ + C₃H₄N₂ ⇌ [Mn(C₃H₄N₂)₂(H₂O)₄]²⁺ + H₂O", "known_error": "Against 553 binding constants that were measured, or follow from measured constants, ωB97M-V's values with no outer waters were 9.3 powers of ten off on average (185% of their mean size), with a mean error of +9.3. The other methods' average misses were: PBE0-D3(BJ) 10.0, r²SCAN-D4 10.1, LC-ωPBE-D3(BJ) 10.4, CCSD(T) 9.1 (on 188). Between like-charged cases that differ only in the ion or the ligand, the 2741 changes were off by 121% of their measured mean size, and 93% of the 1754 of a power of ten or more had the right sign. Within one oxidation state, the 2708 changes were off by 120% of their measured mean size, and 93% of the 1736 of a power of ten or more had the right sign. The check of ωB97M-V, whose marks were 2 powers of ten, 50% and 85%, was missed. For the 270 with a ligand that we class, like this one, as binding by one donor, the mean error was +6.9, with a standard deviation of 5.1. For the 78 with this case's charges, the mean error was +4.3, with a standard deviation of 3.5. For the 22 with this ion, the mean error was +7.7, with a standard deviation of 5.3. For the 24 with this ligand, the mean error was +1.2, with a standard deviation of 1.1.", "log₁₀ K of binding": {"ωB97M-V": 2.0, "PBE0-D3(BJ)": 2.4, "r²SCAN-D4": 1.9, "LC-ωPBE-D3(BJ)": 3.0}, "agreement": "The 4 methods agree in sign, and span 1.1, or 55% of ωB97M-V's value. They share the structures and the model of the water, whose errors aren't in that spread.", "in_another_continuum": {"ωB97M-V in C-PCM": 3.5}}], "free_energy's_parts_kJ_per_mol": {"ωB97M-V energy in a vacuum": -111.5, "ωB97M-V SMD solvation": 81.9, "B3LYP-D4 nuclear motion, with spin and symmetry": 18.2, "total with no outer waters": -11.4, "ωB97M-V change to the model with outer waters": -5.9, "total with 12 outer waters": -17.3}, "species": [{"species": "[Mn(C₃H₄N₂)(H₂O)₅]²⁺", "spin": "sextet", "spins_tried": ["sextet"], "ωB97M-V_⟨S²⟩": 8.752, "coordination_number": 6, "shape": "octahedral", "opposite_each_other": ["H₂O and H₂O", "H₂O and H₂O", "H₂O and ring N of C₃H₄N₂"], "bonds_to_the_centre": [{"donor": "ring N of C₃H₄N₂", "B3LYP-D4_lengths_Å": [2.171], "ωB97M-V_bond_orders": [0.22]}, {"donor": "H₂O", "B3LYP-D4_lengths_Å": [2.231, 2.231, 2.232, 2.238, 2.242], "ωB97M-V_bond_orders": [0.14, 0.14, 0.14, 0.14, 0.14]}], "ωB97M-V_charges_e": {"Mn": 1.46, "C₃H₄N₂": 0.13, "H₂O, on average": 0.08}, "ωB97M-V_spin_on_the_centre": 4.81, "the_ligands'_movable_protons_are_on": {"ring N": 1}, "most_positive_proton": {"on": "O", "ωB97M-V_charge_e": 0.433, "B3LYP-D4_bond_length_Å": 0.971}, "ωB97M-V_levels_eV": {"highest filled": -9.298, "lowest empty": 0.359}, "ωB97M-V_dipole_D": 9.45, "ωB97M-V_SMD_solvation_energy_kJ_per_mol": -802.6, "B3LYP-D4_zero_point_energy_kJ_per_mol": 505.6, "symmetry_number": 4, "searched": {"relaxations by the learned potential": 528, "constitutions ranked by DFT": 27, "forms that DFT began to relax": 12}, "other_forms": [{"form": "[Mn(C₃H₄N₂)(H₂O)₆]²⁺", "spin": "sextet", "shape": "pentagonal bipyramidal", "donors": {"ring N of C₃H₄N₂": 1, "H₂O": 6}, "the_ligands'_movable_protons_are_on": {"ring N": 1}, "free_energy_above_it_with_no_outer_waters_kJ_per_mol": {"ωB97M-V": 14.5, "PBE0-D3(BJ)": 18.7, "r²SCAN-D4": 12.8, "LC-ωPBE-D3(BJ)": 20.4}}, {"form": "[Mn(C₃H₄N₂)(H₂O)₄]²⁺", "spin": "sextet", "shape": "trigonal bipyramidal", "donors": {"ring N of C₃H₄N₂": 1, "H₂O": 4}, "the_ligands'_movable_protons_are_on": {"ring N": 1}, "free_energy_above_it_with_no_outer_waters_kJ_per_mol": {"ωB97M-V": 10.8, "PBE0-D3(BJ)": 6.8, "r²SCAN-D4": 10.4, "LC-ωPBE-D3(BJ)": 5.0}}], "forms_compared_with_outer_waters": {"about": "Each is from its own search, and as DFT left it. Their free energies are by ωB97M-V and the learned potential's vibrations, and are unsure by about 10 kJ/mol. ", "forms": [{"form": "[Mn(C₃H₄N₂)(H₂O)₅]²⁺", "spin": "sextet", "shape": "octahedral", "donors": {"ring N of C₃H₄N₂": 1, "H₂O": 5}, "the_ligands'_movable_protons_are_on": {"ring N": 1}, "free_energy_kJ_per_mol": 0}, {"form": "[Mn(C₃H₄N₂)(H₂O)₆]²⁺", "spin": "sextet", "shape": "pentagonal bipyramidal", "donors": {"ring N of C₃H₄N₂": 1, "H₂O": 6}, "the_ligands'_movable_protons_are_on": {"ring N": 1}, "free_energy_kJ_per_mol": 35}]}, "its_clusters_with_outer_waters": [{"hydrogen_bonds_given_to_the_outer_waters": 9, "hydrogen_bonds_taken_from_them": 3, "ωB97M-V_charge_on_them_e": 0.45, "B3LYP-D4_bonds_to_the_centre_Å": {"ring N of C₃H₄N₂": [2.195], "H₂O": [2.19, 2.237, 2.246, 2.26, 2.289]}, "ωB97M-V_chemical_potential_less_that_with_no_outer_waters_kJ_per_mol": -13.0}]}, {"species": "C₃H₄N₂", "spin": "singlet", "the_ligands'_movable_protons_are_on": {"ring N": 1}, "most_positive_proton": {"on": "N", "ωB97M-V_charge_e": 0.364, "B3LYP-D4_bond_length_Å": 1.018}, "ωB97M-V_most_negative_donor's_charge_e": -0.49, "ωB97M-V_levels_eV": {"highest filled": -8.855, "lowest empty": 1.302}, "ωB97M-V_dipole_D": 5.42, "ωB97M-V_SMD_solvation_energy_kJ_per_mol": -39.2, "B3LYP-D4_zero_point_energy_kJ_per_mol": 186.9, "symmetry_number": 1, "searched": {"relaxations by the learned potential": 132, "constitutions ranked by DFT": 1, "forms that DFT began to relax": 1}, "its_clusters_with_outer_waters": [{"hydrogen_bonds_given_to_the_outer_waters": 1, "hydrogen_bonds_taken_from_them": 1, "ωB97M-V_charge_on_them_e": -0.06, "ωB97M-V_chemical_potential_less_that_with_no_outer_waters_kJ_per_mol": 12.3}, {"hydrogen_bonds_given_to_the_outer_waters": 1, "hydrogen_bonds_taken_from_them": 2, "ωB97M-V_charge_on_them_e": -0.07, "ωB97M-V_chemical_potential_less_that_with_no_outer_waters_kJ_per_mol": 14.3}, {"hydrogen_bonds_given_to_the_outer_waters": 1, "hydrogen_bonds_taken_from_them": 2, "ωB97M-V_charge_on_them_e": -0.08, "ωB97M-V_chemical_potential_less_that_with_no_outer_waters_kJ_per_mol": 11.4}]}, {"species": "[Mn(C₃H₄N₂)₂(H₂O)₄]²⁺", "spin": "sextet", "spins_tried": ["sextet"], "ωB97M-V_⟨S²⟩": 8.752, "coordination_number": 6, "shape": "octahedral", "opposite_each_other": ["H₂O and H₂O", "H₂O and ring N of C₃H₄N₂", "H₂O and ring N of C₃H₄N₂"], "bonds_to_the_centre": [{"donor": "ring N of C₃H₄N₂", "B3LYP-D4_lengths_Å": [2.184, 2.187], "ωB97M-V_bond_orders": [0.21, 0.2]}, {"donor": "H₂O", "B3LYP-D4_lengths_Å": [2.253, 2.253, 2.267, 2.268], "ωB97M-V_bond_orders": [0.14, 0.14, 0.13, 0.13]}], "ωB97M-V_charges_e": {"Mn": 1.44, "C₃H₄N₂, on average": 0.12, "H₂O, on average": 0.08}, "ωB97M-V_spin_on_the_centre": 4.8, "the_ligands'_movable_protons_are_on": {"ring N": 2}, "most_positive_proton": {"on": "O", "ωB97M-V_charge_e": 0.431, "B3LYP-D4_bond_length_Å": 0.971}, "ωB97M-V_levels_eV": {"highest filled": -9.149, "lowest empty": 0.432}, "ωB97M-V_dipole_D": 6.03, "ωB97M-V_SMD_solvation_energy_kJ_per_mol": -729.1, "B3LYP-D4_zero_point_energy_kJ_per_mol": 633.4, "symmetry_number": 2, "searched": {"relaxations by the learned potential": 220, "constitutions ranked by DFT": 11, "forms that DFT began to relax": 9}, "other_forms": [{"form": "[Mn(C₃H₄N₂)₂(H₂O)₅]²⁺", "spin": "sextet", "shape": "pentagonal bipyramidal", "donors": {"ring N of C₃H₄N₂": 2, "H₂O": 5}, "the_ligands'_movable_protons_are_on": {"ring N": 2}, "free_energy_above_it_with_no_outer_waters_kJ_per_mol": {"ωB97M-V": 20.9, "PBE0-D3(BJ)": 24.4, "r²SCAN-D4": 19.2, "LC-ωPBE-D3(BJ)": 26.4}}, {"form": "[Mn(C₃H₄N₂)₂(H₂O)₃]²⁺", "spin": "sextet", "shape": "trigonal bipyramidal", "donors": {"ring N of C₃H₄N₂": 2, "H₂O": 3}, "the_ligands'_movable_protons_are_on": {"ring N": 2}, "free_energy_above_it_with_no_outer_waters_kJ_per_mol": {"ωB97M-V": 7.7, "PBE0-D3(BJ)": 2.7, "r²SCAN-D4": 5.6, "LC-ωPBE-D3(BJ)": 1.1}}], "B3LYP-D4_harmonic_wavenumbers_cm⁻¹": "18 26 32 35 60 67 74 76 84 90 100 111 111 119 128 130 140 159 162 178 194 236 254 267 280 303 306 311 320 440 452 469 476 616 619 655 660 688 692 764 768 861 863 892 894 932 932 954 955 1072 1074 1098 1099 1135 1140 1193 1196 1278 1278 1370 1371 1452 1455 1531 1532 1572 1572 1573 1573 1576 1576 3269 3269 3280 3282 3289 3290 3597 3598 3752 3755 3756 3759 3831 3833 3835 3837", "B3LYP-D4_atoms_Å": "Mn 0.000 0.000 0.000; C -3.306 -1.230 -2.594; C -2.087 -1.419 -1.992; N -1.748 -0.279 -1.285; C -2.744 0.582 -1.455; N -3.700 0.042 -2.240; H -3.914 -1.869 -3.228; H -1.438 -2.290 -2.018; H -2.806 1.582 -1.033; C -1.341 -1.556 3.874; C -0.414 -0.959 3.057; N -0.936 -0.853 1.780; C -2.156 -1.377 1.826; N -2.432 -1.810 3.073; H -1.324 -1.816 4.929; H 0.583 -0.601 3.299; H -2.850 -1.458 0.992; O 1.937 0.448 1.092; O 1.051 0.943 -1.774; O -0.610 2.081 0.611; O 0.936 -1.978 -0.535; H -0.122 2.823 0.218; H 0.765 0.655 -2.656; H 1.183 -2.553 0.207; H 2.713 -0.076 0.835; H 2.020 0.913 -1.795; H -3.303 -2.251 3.365; H -0.621 2.257 1.565; H 2.238 1.371 1.080; H -4.564 0.502 -2.520; H 1.715 -1.959 -1.115", "its_clusters_with_outer_waters": [{"hydrogen_bonds_given_to_the_outer_waters": 7, "hydrogen_bonds_taken_from_them": 2, "ωB97M-V_charge_on_them_e": 0.39, "B3LYP-D4_bonds_to_the_centre_Å": {"ring N of C₃H₄N₂": [2.214, 2.218], "H₂O": [2.214, 2.262, 2.263, 2.266]}, "ωB97M-V_chemical_potential_less_that_with_no_outer_waters_kJ_per_mol": -15.3}], "the_first_cluster's_B3LYP-D4_atoms_Å": "Mn 0.000 0.000 0.000; C -3.315 -1.385 -2.556; C -2.299 -1.591 -1.655; N -1.761 -0.373 -1.289; C -2.436 0.553 -1.956; N -3.381 -0.021 -2.731; H -3.980 -2.070 -3.076; H -1.926 -2.527 -1.250; H -2.270 1.627 -1.909; C -1.169 -1.651 3.913; C -0.336 -0.958 3.070; N -0.921 -0.870 1.820; C -2.088 -1.494 1.908; N -2.271 -1.978 3.155; H -1.081 -1.929 4.960; H 0.638 -0.521 3.277; H -2.813 -1.617 1.107; O 1.841 0.514 1.117; O 0.892 0.868 -1.893; O -0.784 2.029 0.620; O 0.934 -1.992 -0.529; H -0.242 2.827 0.397; H 0.635 0.309 -2.680; H 0.987 -2.568 0.273; H 2.476 -0.224 1.289; H 1.868 0.944 -1.956; H -3.088 -2.495 3.475; H -0.938 2.076 1.576; H 2.363 1.265 0.738; H -4.030 0.476 -3.339; H 1.881 -1.845 -0.792; O 0.468 -3.146 -2.956; H -0.185 -3.860 -2.994; H 0.503 -2.846 -2.014; O 3.115 -3.102 -3.621; H 3.501 -3.919 -3.970; H 2.159 -3.290 -3.457; O 3.537 -1.680 -1.269; H 3.551 -2.274 -2.051; H 3.641 -0.773 -1.642; O 3.505 -1.657 1.530; H 3.689 -1.763 0.573; H 2.805 -2.324 1.707; O 0.023 3.355 -2.707; H 0.579 3.629 -3.452; H 0.323 2.441 -2.481; O 1.319 -3.407 1.771; H 0.728 -3.162 2.501; H 1.409 -4.391 1.803; O 1.596 -6.129 1.833; H 2.514 -6.398 1.999; H 1.369 -6.547 0.987; O 3.617 0.777 -2.535; H 3.500 0.381 -3.435; H 4.444 1.281 -2.568; O 0.308 -0.596 -4.064; H 1.195 -0.559 -4.484; H 0.240 -1.523 -3.742; O 3.099 2.676 0.035; H 2.317 3.269 -0.067; H 3.330 2.415 -0.871; O 0.757 4.104 -0.230; H 0.604 5.026 0.025; H 0.494 4.023 -1.184; O 3.019 -0.630 -4.798; H 3.431 -0.555 -5.672; H 3.160 -1.564 -4.504"}], "run_times": ["a search by a learned potential (OrbMol-v2, with a cheap continuum), with single points by B3LYP-D4 in C-PCM water in PySCF, 3 runs (3 to 28 atoms): 18 to 713 s each on 8 vCPUs (AMD EPYC).", "relaxation of the likeliest forms by B3LYP-D4 in C-PCM water, in PySCF, 3 runs (25 to 34 atoms): 704 to 1,877 s each on 16 vCPUs (AMD EPYC).", "a search by a learned potential (OrbMol-v2, with a cheap continuum), with single points and forces by B3LYP-D4 in C-PCM water in PySCF, 2 runs (28 atoms): 784 to 865 s each on 8 vCPUs (AMD EPYC).", "relaxation of the likeliest forms by B3LYP-D4 in C-PCM water, in PySCF, 2 runs (3 to 9 atoms): 17 to 33 s each on 4 vCPUs (AMD EPYC).", "vibrations by B3LYP-D4 in C-PCM water, in PySCF, 2 runs (3 to 9 atoms): 5 to 77 s each on 4 vCPUs (AMD EPYC).", "def2-TZVPD single points in PySCF, in four functionals in SMD water, and in ωB97M-V also in C-PCM and a vacuum, 8 runs (3 to 28 atoms): 11 to 1,510 s each on 4 vCPUs (AMD EPYC, Intel Xeon).", "vibrations by B3LYP-D4 in C-PCM water, in PySCF, 3 runs (22 to 28 atoms): 546 to 1,254 s each on 16 vCPUs (AMD EPYC, Intel Xeon).", "a search of outer waters by a learned potential (OrbMol-v2, with a cheap continuum), 7 runs (45 to 70 atoms): 758 to 1,977 s each on 32 vCPUs (AMD EPYC, Intel Xeon).", "relaxation with outer waters by B3LYP-D4 in C-PCM water, in PySCF, 4 runs (61 to 70 atoms): 1,069 to 2,407 s each on 32 vCPUs (AMD EPYC).", "def2-TZVPD single points in PySCF, in three functionals in SMD water, 3 runs (61 to 67 atoms): 1,247 to 1,288 s each on 32 vCPUs (AMD EPYC, Intel Xeon).", "vibrations with outer waters by B3LYP-D4 in C-PCM water, in PySCF, 14 runs (45 to 67 atoms): 1,220 to 3,885 s each on 32 vCPUs (AMD EPYC, Intel Xeon).", "relaxation with outer waters by B3LYP-D4 in C-PCM water, in PySCF, 3 runs (45 atoms): 362 to 389 s each on 16 vCPUs (AMD EPYC, Intel Xeon).", "def2-TZVPD single points in PySCF, in three functionals in SMD water, 3 runs (45 atoms): 519 to 800 s each on 16 vCPUs (AMD EPYC, Intel Xeon).", "a search by a learned potential (OrbMol-v2, with a cheap continuum), with single points and forces by B3LYP-D4 in C-PCM water in PySCF (34 atoms): 830 s on 16 vCPUs (AMD EPYC).", "def2-TZVPD single points in PySCF, in four functionals in SMD water, and in ωB97M-V also in C-PCM and a vacuum, 4 runs (28 to 34 atoms): 887 to 1,878 s each on 8 vCPUs (AMD EPYC).", "vibrations by B3LYP-D4 in C-PCM water, in PySCF, 3 runs (28 to 34 atoms): 1,061 to 1,163 s each on 32 vCPUs (AMD EPYC).", "def2-TZVPD single points in PySCF, in three functionals in SMD water (70 atoms): 1,472 s on 60 vCPUs (AMD EPYC)."]}